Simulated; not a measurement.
{"guest": "Ir", "face": "Mo(321)", "about": "Ir in place of Mo, from the face inwards. That bears on whether it gathers at the face of a growing film of Mo, or is buried in it. The face was cut from the crystal with a = 3.15 Å. It has narrow (110) terraces, between close-packed steps.", "method": "Plane-wave PAW DFT in VASP 6.6.1, with its usual datasets at 450 eV. rev-vdW-DF2 made the structures, from the proposals of the learned potential PET-MAD. RPBE, BEEF-vdW and r²SCAN+rVV10 are single points on those, with all lengths scaled to each one's own lattice. The face is an ideal one, in a small cell with no other defect, and energies are electronic unless they say otherwise. The slab is Mo39, 9.9 Å thick with its lowest 12 atoms held, in a cell of 0.56 nm² by 23.6 Å. Its k-mesh is 3×3 for structures and 4×5 shifted for energies, which are extrapolated from a Gaussian smearing of 0.2 eV, and have a dipole correction. The slab's runs have no spin, and each state was tested for a magnet from one start in rev-vdW-DF2. Against rev-vdW-DF2's, lengths are +0.9% in RPBE, +0.6% in BEEF-vdW, +0.0% in r²SCAN+rVV10. The guest is counted from solid Ir, and the atom that it replaces from solid Mo.", "search": "One Mo atom was replaced in each of 4 of its planes. At each site, PET-MAD relaxed 32 starts up to 1.5 Å off the site, and DFT the lowest one or two that stayed within 2.4 Å of it and left the other atoms on theirs. Any structure in which whole planes of the film had slid was set aside, even if lower, since these values are for the unfaulted film. The guest may be lower between the atoms, on top of the face, or where a neighbour has filled the site, none of which is sought here, and nor is any barrier.", "known_errors": ["Our check against measurements, mostly quoted ones, had only lone atoms in pure metals, with no halogen and only two on a lattice site. It added the interstitials' zero-point energies. For the deepest H's energy against the enthalpy of solution in the bulk, in 14 cases (H), rev-vdW-DF2 was off by a mean 0.11 eV (24% of their mean size), and by 21% in the changes between them, which met our mark. The first figure is 42% in RPBE, 52% in BEEF-vdW and 23% in r²SCAN+rVV10. For the face's state against the deepest, beside the enthalpy of segregation, in 15 cases (C, S, Si and H), rev-vdW-DF2 was off by a mean 0.29 eV (23% of their mean size), and by 56% in the changes between them, which missed our mark. The first figure is 25% in RPBE, 25% in BEEF-vdW and 30% in r²SCAN+rVV10. Those on a lattice site were off by 0.70 eV (50%) and 0.75 eV (79%), against measurements that we had marked beforehand as weak.", "In random samples, the differences between a case's states and tops moved by a mean 0.01 eV (1% of their mean size) and at most 0.10 eV, in 174 cases, with two more k-points each way in rev-vdW-DF2. Lone atoms' formation energies then moved by a mean 0.01 eV (1% of their mean size) and at most 0.14 eV, in 171 cases. The Bader charges' grid wasn't tested.", "Our DFT code, a second code with its own datasets, differed on the energies between states and tops by a mean 0.02 eV (1% of their mean size) and at most 0.14 eV, in 122 cases, and in r²SCAN+rVV10 by a mean 0.02 eV (1% of their mean size) and at most 0.15 eV, in 122 cases. It didn't repeat the formation energies.", "On lattice sites, a larger slab moved those differences in rev-vdW-DF2 by a mean 0.11 eV (13% of their mean size) and at most 0.53 eV, in 18 cases, and the formation energies by a mean 0.09 eV (5% of their mean size) and at most 0.59 eV, in 20 cases.", "Between the atoms, a larger slab moved those differences in rev-vdW-DF2 by a mean 0.08 eV (4% of their mean size) and at most 0.37 eV, in 9 cases, and the formation energies by a mean 0.05 eV (4% of their mean size) and at most 0.20 eV, in 9 cases.", "With three times the starts, on the same potential, 1 of 119 states and 1 of 15 tops were new or over 0.05 eV lower."], "sites": [{"site_under_the_outermost_atoms_Å": 0.0, "the_guest_lies": "in the site", "formation_energy_eV": {"rev-vdW-DF2": -0.69, "RPBE": -0.77, "BEEF-vdW": -0.76, "r²SCAN+rVV10": -0.78, "range": "0.09 eV, 12% of their mean size", "signs": "agree"}, "energy_over_that_at_4.0_Å_eV": {"rev-vdW-DF2": -0.92, "RPBE": -1.01, "BEEF-vdW": -1.01, "r²SCAN+rVV10": -1.01, "range": "0.09 eV, 9% of their mean size", "signs": "agree"}, "in_rev-vdW-DF2": {"move_off_the_site_Å": 0.09, "height_over_the_clean_face's_outermost_atoms_Å": -0.08, "nearest_neighbours_Å": {"Mo": [2.54, 2.62, 2.68, 2.73, 2.76, 2.9, 3.01, 3.06]}, "bader_charge_e": -1.07, "largest_move_of_a_film_atom_Å": 0.09, "it_and_its_neighbours_Å": "Ir 0.00 0.00 -0.08; Mo -0.93 -0.43 -2.41; Mo 0.93 2.05 -1.42; Mo 0.88 -2.44 -0.74; Mo 2.73 0.02 0.03; Mo -2.75 0.03 0.02; Mo 1.81 -0.42 -2.31; Mo -1.81 1.97 -1.45; Mo -1.85 -2.34 -0.77"}}, {"site_under_the_outermost_atoms_Å": 0.7, "the_guest_lies": "in the site", "formation_energy_eV": {"rev-vdW-DF2": -0.42, "RPBE": -0.47, "BEEF-vdW": -0.46, "r²SCAN+rVV10": -0.48, "range": "0.06 eV, 13% of their mean size", "signs": "agree"}, "energy_over_that_at_4.0_Å_eV": {"rev-vdW-DF2": -0.66, "RPBE": -0.71, "BEEF-vdW": -0.71, "r²SCAN+rVV10": -0.71, "range": "0.05 eV, 7% of their mean size", "signs": "agree"}, "in_rev-vdW-DF2": {"move_off_the_site_Å": 0.11, "height_over_the_clean_face's_outermost_atoms_Å": -0.85, "nearest_neighbours_Å": {"Mo": [2.57, 2.69, 2.69, 2.7, 2.74, 2.75, 2.97, 3.01, 3.03, 3.13]}, "bader_charge_e": -1.11, "largest_move_of_a_film_atom_Å": 0.08, "it_and_its_neighbours_Å": "Ir 0.00 0.00 -0.85; Mo -0.84 -0.50 -3.23; Mo 1.02 2.00 -2.34; Mo 0.98 -2.45 -1.39; Mo -0.90 2.39 0.02; Mo -2.74 0.01 -0.72; Mo 2.74 -0.02 -0.72; Mo -1.72 1.93 -2.32; Mo 1.90 -0.47 -3.14; Mo -1.75 -2.41 -1.46; Mo 1.86 2.38 -0.03"}}, {"site_under_the_outermost_atoms_Å": 2.3, "the_guest_lies": "in the site", "formation_energy_eV": {"rev-vdW-DF2": 0.62, "RPBE": 0.62, "BEEF-vdW": 0.62, "r²SCAN+rVV10": 0.63, "range": "0.01 eV, 2% of their mean size", "signs": "agree"}, "energy_over_that_at_4.0_Å_eV": {"rev-vdW-DF2": 0.38, "RPBE": 0.38, "BEEF-vdW": 0.37, "r²SCAN+rVV10": 0.41, "range": "0.04 eV, 10% of their mean size", "signs": "agree"}, "in_rev-vdW-DF2": {"move_off_the_site_Å": 0.04, "height_over_the_clean_face's_outermost_atoms_Å": -2.36, "nearest_neighbours_Å": {"Mo": [2.66, 2.71, 2.73, 2.75, 2.75, 2.76, 2.78, 2.79, 2.92, 2.99, 3.05, 3.08, 3.1, 3.13]}, "bader_charge_e": -1.08, "largest_move_of_a_film_atom_Å": 0.12, "it_and_its_neighbours_Å": "Ir 0.00 0.00 -2.36; Mo 0.94 0.48 0.08; Mo -2.71 -0.01 -2.34; Mo -0.91 -0.49 -4.90; Mo 2.75 0.01 -2.32; Mo 0.96 1.98 -4.03; Mo 0.96 -2.46 -3.16; Mo -0.91 2.46 -1.44; Mo -1.00 -2.01 -0.70; Mo -1.74 0.44 -0.06; Mo 1.71 -1.87 -0.78; Mo -1.75 1.91 -3.98; Mo -1.76 -2.40 -3.14; Mo 1.82 -0.48 -4.84; Mo 1.79 2.40 -1.46"}}, {"site_under_the_outermost_atoms_Å": 4.0, "the_guest_lies": "in the site", "formation_energy_eV": {"rev-vdW-DF2": 0.24, "RPBE": 0.24, "BEEF-vdW": 0.25, "r²SCAN+rVV10": 0.23, "range": "0.02 eV, 8% of their mean size", "signs": "agree"}, "in_rev-vdW-DF2": {"move_off_the_site_Å": 0.04, "height_over_the_clean_face's_outermost_atoms_Å": -3.98, "nearest_neighbours_Å": {"Mo": [2.71, 2.75, 2.75, 2.76, 2.76, 2.76, 2.78, 2.84, 3.04, 3.07, 3.13, 3.16, 3.16, 3.17]}, "bader_charge_e": -1.2, "largest_move_of_a_film_atom_Å": 0.07, "it_and_its_neighbours_Å": "Ir 0.00 0.00 -3.98; Mo 2.71 0.00 -4.01; Mo 0.85 1.96 -5.72; Mo 0.85 -2.46 -4.88; Mo 0.85 0.50 -1.40; Mo -0.98 -1.97 -2.32; Mo -0.97 2.45 -3.15; Mo -2.78 0.00 -4.00; Mo -1.00 -0.50 -6.59; Mo 1.73 -1.90 -2.35; Mo 1.75 2.39 -3.16; Mo 1.72 -0.49 -6.55; Mo -1.90 0.47 -1.50; Mo -1.87 1.90 -5.69; Mo -1.87 -2.41 -4.85"}}], "run_times": ["rev-vdW-DF2 single points on a crystal at several volumes in VASP, 2 runs (1 atoms): 353 to 359 s each on 16 vCPUs (AMD EPYC).", "RPBE single points on a crystal at several volumes in VASP, 2 runs (1 atoms): 25 to 35 s each on 16 vCPUs (AMD EPYC).", "BEEF-vdW single points on a crystal at several volumes in VASP, 2 runs (1 atoms): 226 to 420 s each on 16 vCPUs (AMD EPYC, Intel Xeon).", "r²SCAN+rVV10 single points on a crystal at several volumes in VASP, 2 runs (1 atoms): 80 to 94 s each on 16 vCPUs (AMD EPYC).", "a search with the learned potential PET-MAD, 5 runs (39 atoms): 31 to 47 s each on 16 vCPUs (AMD EPYC).", "rev-vdW-DF2 relaxation of a slab in VASP, with the learned potential PET-MAD choosing the steps, 6 runs (39 atoms): 594 to 1,298 s each on 16 vCPUs (AMD EPYC, Intel Xeon).", "rev-vdW-DF2 single point on a slab in VASP, with Bader's charges by critic2, 10 runs (39 atoms): 407 to 1,489 s each on 16 vCPUs (AMD EPYC, Intel Xeon).", "RPBE, BEEF-vdW and r²SCAN+rVV10 single points on a slab in VASP, 5 runs (39 atoms): 2,239 to 3,189 s each on 16 vCPUs (AMD EPYC, Intel Xeon).", "rev-vdW-DF2 test for spin in VASP, 5 runs (39 atoms): 1,044 to 1,837 s each on 16 vCPUs (AMD EPYC, Intel Xeon)."]}